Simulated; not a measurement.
{"formula": "SnGe", "space_group": "F-43m", "property": "relaxed structure and formation energy", "method": {"name": "r²SCAN", "program": "dft", "known_error": "On alloys and other crystals with few anions or none in our tests, it missed measured formation enthalpies by 0.05 eV per atom and volumes by 1.5% on average. Its competing phases and elements may have used one too. Put on one zero, their energies agreed within 0.13 meV per atom in nine of ten, but about one magnetic run in fifty ended in another state."}, "notes": ["A learned potential took the relaxation's first steps, and DFT finished it. No distortion of lower symmetry was looked for, except any that an order of spins or orbitals brings, so the crystal may be unstable against one.", "The values with spin–orbit coupling rest on a further run, with no atom moved. All the others leave it out.", "The hull is built from a list of measured and predicted phases of these elements, in the same method. Most of those were relaxed by a learned potential and then loosely by DFT, which in a few left the potential's cell as it was.", "r²SCAN puts grey tin, the reference for Sn, about 0.1 eV per atom too far below white tin, the metal (against the real difference in Mehl et al., arXiv:2010.07168). So a metal's formation energy can be about 0.1 eV too high for each Sn atom, as our fit to measured intermetallics also finds, with a wide scatter. That changes its energy above the hull only where elemental Sn is a competing phase."], "caution": "Some of these results are doubtful; see the notes after them.", "values": {"formation_energy_eV_per_atom": 0.03, "energy_above_hull_meV_per_atom": 30, "cohesive_energy_eV_per_atom": 3.54, "band_gap_eV": 0.0, "states_at_fermi_level_per_eV_per_atom": 0.003, "unenhanced_sommerfeld_coefficient_mJ_per_K2_per_mol_of_atoms": 0.008, "density_g_per_cm3": 5.52, "volume_Å3_per_atom": 28.78, "magnetic_order": "none", "formation_energy_with_spin_orbit_eV_per_atom": 0.031, "band_gap_with_spin_orbit_eV": 0.0, "states_at_fermi_level_with_spin_orbit_per_eV_per_atom": 0.001, "dimensions_of_bonding": 3, "is_polar": false, "nearest_neighbours_Å": {"Sn–Ge": 2.65}, "neighbours": {"Sn": "4 Ge at 2.65 Å [tetrahedron]", "Ge": "4 Sn at 2.65 Å [tetrahedron]"}, "lowest_mixture_of_other_formulas": [{"formula": "Ge", "share_of_atoms": 0.5}, {"formula": "Sn", "share_of_atoms": 0.5}], "energy_above_that_mixture_meV_per_atom": 30}, "structure": {"cell": {"a": 6.129}, "sites": [["Sn", "4a", 0, 0, 0], ["Ge", "4c", 0.25, 0.25, 0.25]], "relaxed_in": "r²SCAN", "before_relaxation": {"source": "a calculated one from the Alexandria database", "space_group": "F-43m", "cell": {"a": 6.206}, "sites": [["Sn", "4a", 0, 0, 0], ["Ge", "4c", 0.25, 0.25, 0.25]]}}, "notes_on_the_results": {"notes": ["The states at the Fermi level are averaged over about 0.1 eV. The mesh of k-points doesn't resolve so few, so they and the Sommerfeld coefficient are only rough.", "The formation energy is relative to grey Sn and diamond Ge.", "Only estimates put some other structures of this formula higher, so one may still be lower. They rest partly on a stored DFT result in the DFT code's r²SCAN+rVV10, shifted by a fit to the scale of the DFT code's r²SCAN, and partly on a structure that a learned potential relaxed, and DFT didn't. The nearest are in space groups P6_3mc and P2_1, and are estimated to lie about 20 and 20 meV per atom higher.", "The relaxed crystal is itself among the listed phases, one built by analogy with a form of GeSi.", "No moments survive from a start with parallel spins.", "Any gap is under 0.05 eV, as the valence and conduction bands touch or nearly do. They are at most 0.01 eV apart.", "With spin–orbit coupling it has no gap, as the valence and conduction bands touch. Without it there is none, as they touch.", "Its bands, in r²SCAN, touch or overlap only slightly, and that functional can close a real gap."]}, "run_times": {"relaxation_and_ground_state": ["The learned potential PET-MAD, first guess at the structure, which DFT may not use (2 atoms): 9 s on 4 vCPUs (Intel Xeon).", "r²SCAN single point, 3 runs (2 atoms): from 4 s (1,024 k-points, light settings) to 5 s (1,024 k-points, spin-polarised, light settings) on 4 vCPUs (AMD EPYC), summing to 14 s.", "r²SCAN relaxation, 2 runs (2 atoms): 6 s (12×12×12 k-mesh, 4 steps) and 6 s (15×15×15 k-mesh, 2 steps) on 4 vCPUs (AMD EPYC).", "r²SCAN single point with band energies, 3 runs (2 atoms, 9×9×9 k-mesh): from 3 s (bands at 9 k-points) to 6 s (bands at 413 k-points) on 4 vCPUs (AMD EPYC), summing to 14 s.", "r²SCAN single point with density of states (2 atoms, 13×13×13 k-mesh): 4 s on 4 vCPUs (AMD EPYC).", "r²SCAN+SOC single point with density of states (2 atoms, 13×13×13 k-mesh): 17 s on 4 vCPUs (AMD EPYC).", "r²SCAN+SOC single point with band energies (2 atoms, 13×13×13 k-mesh, bands at 8 k-points): 10 s on 4 vCPUs (AMD EPYC).", "Together these used 5.3 vCPU-minutes."]}}